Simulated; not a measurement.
{"formula": "SiSF2", "space_group": "Pnna", "property": "lattice thermal conductivity", "of": {"temperature_K": 300}, "method": {"name": "harmonic phonons by finite displacements in r²SCAN+rVV10", "program": "Our DFT code for the forces and phonopy 4.13 for the interpolation, with our own scripts for the force constants and sums", "known_error": "In our tests of r²SCAN, 11 of 136 crystals with a measured structure had an imaginary mode, and in 7 crystals whose lowest mode was at 20i to 73i cm⁻¹, VASP's lay within 9 cm⁻¹ of it."}, "notes": ["The remaining notes are on the crystal's structure and ground state.", "The gap of a halide in r²SCAN+rVV10 is typically 25 to 35% too narrow, by our tests."], "caution": "Some of these results are doubtful; see the notes after them.", "structure": {"cell": {"a": 5.576, "b": 4.637, "c": 11.342}, "sites": [["Si", "4c", 0.25, 0, 0.151], ["S", "4d", 0.0044, 0.25, 0.25], ["F", "8e", 0.0916, 0.7005, 0.4297]], "relaxed_in": "r²SCAN+rVV10", "starting_structure": "a calculated one from the Alexandria database"}, "values": {"conductivity_W_per_m_K": null}, "ground_state": {"method": "r²SCAN+rVV10", "program": "our DFT code", "energy_above_hull_meV_per_atom": 44, "magnetic_order": "none"}, "notes_on_the_results": {"notes": ["No conductivity was calculated, since the Boltzmann equation needs every phonon to be real.", "There are imaginary modes at 6 of the 8 wavevectors that were calculated. The lowest calculated mode is 26i cm⁻¹ at Γ. It has 65% of its kinetic energy on F, 23% on S and 12% on Si. F moves furthest. So the crystal would distort at 0 K, unless zero-point motion prevents it. Heat can make such a structure stable, which harmonic phonons can't show."]}, "run_times": {"this_property": ["Our DFT code, r²SCAN+rVV10 single point (16 atoms, 48 k-points): 15 s on 4 vCPUs (AMD EPYC).", "Our DFT code, r²SCAN+rVV10 single point, 58 runs: from 6 s (16 atoms, 48 k-points) to 17 s (32 atoms, 24 k-points) on 16 vCPUs, summing to 9.4 min.", "Our DFT code, r²SCAN DFPT permittivity and Born charges with their ground state (16 atoms, 40 k-points, further k-points of its own for the field's response): 13 s on 16 vCPUs (AMD EPYC).", "phonopy, phonon spectrum and thermal properties from given force constants (16 atoms): 3 s on 4 vCPUs (AMD EPYC).", "phonopy, phonon density of states from given force constants (16 atoms): 2 s on 4 vCPUs (AMD EPYC).", "Together these used 2.6 vCPU-hours."]}}